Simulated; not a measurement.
{"formula": "EuBrF", "space_group": "P4/nmm", "property": "effective masses", "method": {"name": "r²SCAN without spin–orbit coupling or phonons, as the bare bands' conductivity masses, averaged over each edge's carriers at 300 K", "program": "The DFT code and BoltzTraP2 26.3.1", "known_error": "Our tests don't cover masses that fail their checks, or that are from a gap under 0.1 eV."}, "notes": ["Carrier masses, by BoltzTraP2 on the DFT code's bands in r²SCAN without spin–orbit coupling, whose gap is 1.24 eV. They are averaged over the carriers in all of a band edge's valleys at 300 K, with one relaxation time. The figures in these notes are only a guide, and aren't given as values.", "Values are capped at 50 mₑ. A heavier mass is only rough, and the interpolation's noise can make it far too light.", "r²SCAN puts europium's filled 4f states too high, so the holes here may be theirs where a real crystal's aren't.", "The remaining notes are on the crystal's structure and ground state.", "r²SCAN can make the volume of a compound of divalent Eu 5% too small.", "r²SCAN puts europium's filled 4f states too high, so the real gap may be much wider than r²SCAN's.", "r²SCAN can choose the wrong magnetic order, or give one to a crystal that really has none."], "caution": "Some of these results are doubtful; see the notes after them.", "values": {"electron_mass_mₑ": null, "hole_mass_mₑ": null}, "structure": {"origin_choice": 2, "cell": {"a": 4.186, "c": 7.367}, "sites": [["Eu", "2c", 0.25, 0.25, 0.189], ["Br", "2c", 0.25, 0.25, 0.649], ["F", "2a", 0.75, 0.25, 0]], "relaxed_in": "r²SCAN", "starting_structure": "a calculated one from the Alexandria database"}, "ground_state": {"method": "r²SCAN", "program": "dft", "energy_above_hull_meV_per_atom": 0, "magnetic_order": "ferromagnetic", "kind_of_order_is_decided_in_this_method": false}, "notes_on_the_results": {"notes": ["Electrons, whose edge lies at Γ: 0.49 mₑ in the ab plane and 1.13 along c, with a harmonic mean of 0.61. Their density-of-states mass, that of one band with both spins which would hold as many carriers as all their valleys do, is 0.41 mₑ. At the edge's own wavevector, the next band of its spin lies 0.38 eV higher. Among the states within 0.1 eV of the edge, that vertical distance is no smaller. The other spin's edge lies about 0.34 eV higher.", "Holes, whose edge lies at A: 110 mₑ in the ab plane and 930 along c, with a harmonic mean of 160. Their density-of-states mass, that of one band with both spins which would hold as many carriers as all their valleys do, is 58 mₑ. Two bands of one spin meet at the edge, to within 5 meV. The other spin's edge lies about 4.12 eV lower.", "These masses aren't settled, since they fail our usual checks: the holes' interpolated slopes are too far from the calculated ones.", "The remaining notes are on the crystal's structure and ground state.", "The magnetic order is undecided, since the lowest states are too close to rank with confidence.", "The gap depends on the order: in r²SCAN and on the same k-points, another state, with opposed spins and no net moment, has a gap that is 0.15 eV wider."]}, "run_times": {"this_property": ["r²SCAN single point with band energies, 4 runs (6 atoms, 392 k-points, spin-polarised): from 17 s (bands at 3 k-points) to 33 s (bands at 81 k-points) on 4 vCPUs (Intel Xeon), summing to 95 s.", "r²SCAN single point with band energies, 5 runs (6 atoms, 392 k-points, spin-polarised): from 5 s (bands at 126 k-points) to 18 s (bands at 320 k-points) on 16 vCPUs, summing to 59 s.", "BoltzTraP2, band interpolation and Boltzmann transport (6 atoms, 17 bands, 155 irreducible k-points): 22 s on 4 vCPUs (AMD EPYC).", "Together these used 24 vCPU-minutes."]}}